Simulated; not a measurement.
{"material": "amorphous Hf₄₀Ti₃₈Al₂₂ oxide", "family": "amorphous high-κ oxides", "design": {"base": "Hf", "second": "Al", "second_percent": 22, "third": "Ti", "third_percent": 38, "fourth": null, "fourth_percent": 0, "nitrogen": 0}, "nominal_atomic_percent": {"Al": 7.61, "Hf": 13.84, "O": 65.4, "Ti": 13.15}, "method": "One cell of this glass, which learned potentials quenched from the melt and DFT then relaxed. One cell's values scatter about the glass's. Springs kept the hot anions from pairing. So fast a quench leaves more disorder than a real glass has, and the composition may really crystallise or unmix. VASP then calculated the cells in r²SCAN+rVV10 at one k-point, without spin. A cell counts as relaxed if no force is over 0.15 eV/Å. A learned potential proposes how the ions follow a strain or a field, and directions in which it slides are pinned. That can leave one cell's modulus a fifth too high. The moduli are Voigt's averages, an upper bound. Neighbours are counted within 1.32 times the cation's usual distance to its three nearest anions, and their means are over the cations. The mean bond length averages each kind of bond's median. The formation energy is from the elements' crystals and molecules, whose runs had their own cutoff and k-meshes, with no correction. The electrons' responses are plain r²SCAN's. The spectrum is of independent electrons on a finer mesh, with the empty bands raised by HSE06's shift. Tauc's line is fitted where α is 30,000 to 200,000 per cm, and no gap is given where it ends well below the cells' lowest transitions. The index is at 633 nm, from ε∞ in a finite field, with that spectrum's dispersion.", "check_against_measurements": {"summary": "Against measurements on dense films and bulk glasses of oxides and oxynitrides, this method's mean error, and its root-mean-square error in a change, were: density 1% low and 5% (45 cases); Young's modulus 18% low and 21% (29 cases); index 1% high and 3% (34 cases); dielectric constant κ 3% low and 37% (76 cases); Tauc gap 13% low and 23% (31 cases, and 1 with no value). Over amorphous materials of all sorts, they were 1% high and 2% for 50 bond lengths, and 1% high and 13% for 53 coordination numbers. No formation energy or thermal conductivity was compared.", "properties": {"density": {"bar": "met", "least_change_taken_as_resolved": "12%"}, "Young's modulus": {"bar": "missed, with an error in a change of 21% (23% among films), against a bar of 11% and 64% for predicting no change", "least_change_taken_as_resolved": "26%"}, "refractive index": {"bar": "missed, with an error in a change of 4.1% among films, against a bar of 3.5% and 19% for predicting no change", "least_change_taken_as_resolved": "7%"}, "dielectric constant κ": {"bar": "missed, with an error in a change of 37% (45% among films), against a bar of 15% and 90% for predicting no change", "least_change_taken_as_resolved": "57%"}, "Tauc gap": {"bar": "missed, with an error in a change of 23%, against a bar of 9% and 39% for predicting no change", "least_change_taken_as_resolved": "26%"}, "mean bond length": {"bar": "missed, with an error in a change of 2.7% among films, against a bar of 2% and 22% for predicting no change", "least_change_taken_as_resolved": "4%"}, "mean coordination number": {"bar": "missed, with an error in a change of 13% (15% among films), against a bar of 10% and 69% for predicting no change", "least_change_taken_as_resolved": "17%"}}}, "atoms_in_the_cell": {"Al": 8, "Hf": 14, "O": 66, "Ti": 13}, "density_g_per_cm3": 6.235, "youngs_modulus_gpa": 144.29, "mean_coordination": 5.771, "mean_bond_length_angstrom": 1.994, "formation_energy_ev_per_atom": -3.477, "static_dielectric_constant": 20.229, "refractive_index": 2.133, "tauc_gap_ev": 4.074, "bulk_modulus_gpa": 115.989, "shear_modulus_gpa": 55.811, "electronic_dielectric_constant": 4.369, "hse06_gap_between_levels_at_gamma_ev": 4.14, "failures": [], "structure_from_the_learned_potential": {"cubic_cell_side_angstrom": 10.552, "positions_angstrom": {"Al": [[9.125, 5.502, 3.546], [2.792, 2.534, 7.859], [3.914, 9.533, 4.474], [1.769, 1.086, 5.822], [2.425, 5.196, 8.572], [0.288, 8.039, 3.753], [6.362, 6.267, 4.378], [9.0, 3.898, 0.803]], "Hf": [[7.803, 3.226, 5.542], [4.614, 3.26, 4.693], [10.011, 9.22, 6.814], [1.231, 3.176, 2.881], [2.936, 6.058, 4.019], [9.767, 0.696, 4.018], [2.364, 8.019, 6.53], [2.276, 7.055, 0.936], [5.514, 1.237, 9.777], [7.729, 8.687, 3.256], [6.936, 9.423, 6.405], [5.554, 3.985, 8.224], [6.838, 1.775, 2.5], [4.087, 4.173, 1.078]], "O": [[2.67, 5.245, 2.167], [2.529, 2.63, 1.357], [1.107, 0.57, 10.069], [8.369, 7.366, 9.33], [8.562, 9.734, 5.072], [1.643, 7.325, 2.983], [7.737, 2.833, 1.169], [5.705, 5.935, 8.68], [3.879, 0.024, 10.171], [1.516, 2.791, 6.59], [3.635, 1.756, 5.66], [0.265, 7.005, 0.493], [9.295, 7.244, 3.623], [3.138, 8.073, 9.832], [2.55, 3.942, 4.382], [7.375, 0.389, 10.052], [4.046, 7.828, 1.709], [5.874, 8.362, 10.152], [8.087, 1.555, 6.652], [0.096, 4.62, 3.938], [5.381, 5.682, 0.843], [0.151, 3.587, 1.067], [3.567, 4.176, 7.673], [1.92, 3.168, 9.284], [5.281, 10.14, 5.433], [1.104, 1.69, 4.194], [7.97, 8.022, 1.128], [7.866, 4.858, 7.585], [8.807, 2.444, 3.929], [3.64, 7.825, 4.861], [5.889, 3.733, 6.255], [4.833, 5.407, 4.476], [5.917, 9.183, 2.358], [0.579, 8.233, 5.458], [2.646, 10.014, 5.62], [3.194, 6.676, 7.814], [8.563, 7.654, 6.767], [9.669, 2.493, 8.86], [0.207, 1.299, 1.907], [4.921, 3.201, 10.121], [1.824, 6.022, 5.695], [2.423, 0.73, 7.769], [6.344, 2.179, 4.426], [2.81, 5.478, 10.257], [9.571, 9.608, 0.048], [7.722, 5.105, 4.571], [3.772, 9.128, 7.755], [8.481, 9.892, 8.068], [6.101, 7.933, 7.462], [0.729, 5.058, 7.855], [8.029, 0.165, 2.776], [1.066, 8.862, 7.987], [3.527, 10.332, 2.978], [4.486, 1.939, 8.081], [5.936, 0.055, 7.85], [8.849, 5.345, 1.812], [5.465, 0.917, 1.285], [9.113, 4.939, 9.906], [6.941, 2.551, 8.807], [6.745, 6.78, 2.778], [9.709, 3.889, 6.265], [10.404, 9.529, 2.939], [6.673, 7.946, 4.901], [1.884, 9.238, 0.871], [4.945, 3.264, 2.662], [0.064, 0.386, 5.972]], "Ti": [[1.195, 2.323, 0.097], [0.933, 4.342, 5.83], [5.832, 7.342, 1.273], [0.357, 10.178, 1.152], [7.502, 6.683, 7.874], [4.37, 9.848, 1.533], [9.634, 4.212, 8.185], [4.646, 7.595, 8.736], [9.147, 6.618, 0.405], [4.27, 0.347, 6.959], [7.927, 9.192, 10.053], [2.398, 9.786, 9.328], [8.24, 1.331, 8.417]]}}, "structure_relaxed_by_dft": {"cubic_cell_side_angstrom": 10.537, "positions_angstrom": {"Al": [[9.111, 5.499, 3.537], [2.797, 2.529, 7.82], [3.909, 9.52, 4.454], [1.758, 1.079, 5.81], [2.425, 5.172, 8.557], [0.298, 8.038, 3.745], [6.351, 6.253, 4.39], [8.976, 3.894, 0.788]], "Hf": [[7.785, 3.223, 5.541], [4.604, 3.249, 4.686], [10.002, 9.192, 6.809], [1.208, 3.159, 2.859], [2.938, 6.049, 4.0], [9.743, 0.698, 4.023], [2.366, 8.001, 6.516], [2.266, 7.038, 0.93], [5.514, 1.237, 9.759], [7.718, 8.672, 3.264], [6.93, 9.412, 6.4], [5.55, 3.973, 8.207], [6.838, 1.78, 2.508], [4.084, 4.156, 1.074]], "O": [[2.682, 5.24, 2.153], [2.512, 2.637, 1.331], [1.113, 0.578, 10.061], [8.339, 7.359, 9.327], [8.55, 9.722, 5.074], [1.639, 7.311, 2.972], [7.726, 2.81, 1.141], [5.692, 5.925, 8.666], [3.876, 0.025, 10.147], [1.505, 2.788, 6.574], [3.619, 1.757, 5.67], [0.259, 6.982, 0.482], [9.288, 7.244, 3.61], [3.146, 8.058, 9.833], [2.54, 3.931, 4.356], [7.371, 0.387, 10.028], [4.031, 7.797, 1.732], [5.862, 8.371, 10.163], [8.097, 1.551, 6.645], [0.096, 4.618, 3.925], [5.383, 5.668, 0.841], [0.149, 3.608, 1.054], [3.571, 4.172, 7.634], [1.932, 3.177, 9.247], [5.273, 10.12, 5.425], [1.09, 1.68, 4.19], [7.948, 8.006, 1.142], [7.846, 4.84, 7.568], [8.777, 2.449, 3.907], [3.633, 7.815, 4.846], [5.883, 3.73, 6.241], [4.827, 5.387, 4.471], [5.898, 9.173, 2.382], [0.585, 8.211, 5.453], [2.649, 9.997, 5.61], [3.191, 6.662, 7.809], [8.557, 7.637, 6.765], [9.672, 2.496, 8.864], [0.192, 1.325, 1.902], [4.915, 3.197, 10.093], [1.829, 6.008, 5.689], [2.419, 0.727, 7.755], [6.331, 2.162, 4.437], [2.815, 5.464, 10.238], [9.542, 9.59, 0.08], [7.718, 5.098, 4.569], [3.762, 9.111, 7.751], [8.471, 9.879, 8.058], [6.103, 7.931, 7.478], [0.728, 5.071, 7.855], [8.015, 0.158, 2.781], [1.078, 8.85, 7.988], [3.521, 10.332, 2.963], [4.486, 1.935, 8.064], [5.927, 0.053, 7.839], [8.817, 5.331, 1.809], [5.473, 0.907, 1.279], [9.076, 4.94, 9.881], [6.94, 2.54, 8.782], [6.728, 6.777, 2.792], [9.694, 3.89, 6.259], [10.418, 9.539, 2.95], [6.664, 7.926, 4.918], [1.86, 9.213, 0.848], [4.943, 3.237, 2.653], [0.064, 0.379, 5.975]], "Ti": [[1.176, 2.342, 0.068], [0.94, 4.335, 5.791], [5.816, 7.324, 1.287], [0.347, 10.181, 1.149], [7.486, 6.664, 7.858], [4.378, 9.837, 1.523], [9.634, 4.212, 8.167], [4.631, 7.576, 8.727], [9.117, 6.609, 0.409], [4.266, 0.34, 6.951], [7.894, 9.173, 10.041], [2.387, 9.771, 9.321], [8.248, 1.327, 8.41]]}}, "run_times": ["melt and quench on the learned potential PET-MAD-S 1.6 (with VASP's single points, to correct its pressure), 6 runs (96 to 104 atoms): 5,300 to 8,952 s each on 4 vCPUs (AMD EPYC).", "r²SCAN+rVV10 relaxation in VASP, 6 runs (96 to 104 atoms): 266 to 1,797 s each on 16 vCPUs (AMD EPYC, Intel Xeon).", "r²SCAN response to a field in VASP, 4 runs (101 to 104 atoms): 833 to 1,946 s each on 16 vCPUs (AMD EPYC, Intel Xeon).", "r²SCAN+rVV10 force constants in VASP, 4 runs (101 to 104 atoms): 355 to 1,675 s each on 16 vCPUs (AMD EPYC).", "r²SCAN+rVV10 elastic constants in VASP, 6 runs (96 to 104 atoms): 1,195 to 2,532 s each on 16 vCPUs (AMD EPYC).", "HSE06 levels in VASP, 4 runs (101 to 104 atoms): 175 to 386 s each on 16 vCPUs (AMD EPYC, Intel Xeon).", "r²SCAN optical spectrum in VASP, 4 runs (101 to 104 atoms): 768 to 999 s each on 16 vCPUs (AMD EPYC, Intel Xeon)."]}